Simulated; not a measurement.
{"conductor": "Zr (hcp)", "boundary": "(31-41) twin boundary", "disorientation_deg": 33, "series": ["The resistance of grain boundaries in Zr (hcp): twins by 180° about the boundary's normal", "The resistance of the (31-41) twin boundary in hcp conductors"], "method": "Landauer transmission at zero bias between two semi-infinite perfect crystals, from plane-wave PAW DFT in our DFT code, in r²SCAN, PBEsol and LAK (the meta-GGA of Lebeda, Aschebrock and Kümmel), all on one structure. The junction's potential comes from a slab of 142 atoms, with about 15 Å or more of each crystal, k-points that span 38 Å or more, a Gaussian smearing of 0.1 eV and no search for lower electronic states. Each crystal's potential comes from a bulk run of its own. The plane waves fade out smoothly around 300 eV in r²SCAN, 300 eV in PBEsol and 570 eV in LAK. The conductance per area, G, is averaged over the electrons' energies at 300 K, with the atoms at rest, and is summed over 633 inequivalent k-points in r²SCAN, which the program refined. With G₁ and G₂ the perfect crystals' ballistic conductances, the specific resistance is 1/G − (1/G₁ + 1/G₂)/2, a formula that takes the arriving electrons' directions to be randomised. 1 fΩ m² is 10⁻¹⁵ Ω m². In r²SCAN, PBEsol and LAK we left out the program's second self-consistent run, at 300 K and on refined k-points.", "structure_found_by": "The clean boundary is flat, ordered and at 0 K. 1,084 trials on interatomic potentials, ranked by the learned potential PET-MAD, proposed its forms. r²SCAN relaxed the best in a periodic bicrystal, whose boundaries are about 13 Å apart, and this is the lowest that ended soundly, or the simplest that ties with it. It was then set between two perfect crystals at r²SCAN's lattice, which were held at the offset of that bicrystal's grains, and r²SCAN relaxed the 26 Å between them again, in a slab with about 7 Å or more of each.", "tests": "On 15 ordered grain boundaries in 11 conductors, 25 Å of each crystal in the slab changed the resistance by at most 0.5%. Relaxing a region about 10 Å thicker around each of those boundaries changed its resistance by at most 2%. As a second code, SIESTA with TBtrans repeated 200 of our smaller ordered boundaries in PBEsol, on the same structures and by the same formula. Of those, 95 had a guest, and 183 were drawn at random. It gave no result on 2 more. Our DFT code's whole resistance differed from SIESTA's by a median 1.3%, and by at most 20%.", "lab_check": "This method missed its lab check. As a share of what measured polycrystals show for each boundary crossed, which is itself uncertain by up to twofold, the median resistance of clean coincidence boundaries was about 90% in Al, 20% in Cu and 20% in Ni. Against less certain measurements it was about 50% in Au and 80% in Mo. Aluminium's coherent twin resisted 9 times as much as in its one measurement, in each of two programs. Earlier studies by this method missed too, as real boundaries in bulk metals resisted more than the calculated ones.", "doubts": ["Some of these results are doubtful; see the notes after them."], "results": {"r²SCAN": {"specific_resistance_fOhm_m2": 3.03, "conductance_per_fOhm_m2": 0.1965, "perfect_crystal's_ballistic_conductance_per_fOhm_m2": 0.484, "percent_of_channels_reflected": 59.4, "program's_estimate_of_the_k_sum's_error_in_the_conductance_percent": 0.7}, "PBEsol": {"specific_resistance_fOhm_m2": 2.88, "conductance_per_fOhm_m2": 0.2073, "perfect_crystal's_ballistic_conductance_per_fOhm_m2": 0.516, "percent_of_channels_reflected": 59.8, "program's_estimate_of_the_k_sum's_error_in_the_conductance_percent": 0.7}, "LAK": {"specific_resistance_fOhm_m2": 3.17, "conductance_per_fOhm_m2": 0.1889, "perfect_crystal's_ballistic_conductance_per_fOhm_m2": 0.472, "percent_of_channels_reflected": 60.0, "program's_estimate_of_the_k_sum's_error_in_the_conductance_percent": 0.7}}, "range_across_methods_as_percent_of_their_mean": 9.6, "resistivity_that_one_such_boundary_across_a_line_every_10_nm_would_add_uOhm_cm": {"r²SCAN": 30.3, "PBEsol": 28.8, "LAK": 31.7}, "copper_calculated_likewise": {"boundary": "Σ5 (210)[001] symmetric tilt boundary", "specific_resistance_fOhm_m2": {"r²SCAN": 0.142, "PBEsol": 0.14, "LAK": 0.146}, "this_boundary's_over_that": {"r²SCAN": 21, "PBEsol": 21, "LAK": 22}}, "the_boundary": {"about": "In r²SCAN, for the clean boundary in the periodic bicrystal. A bond joins atoms within 3.9 Å. An atom is disturbed if its neighbours lie, as a root mean square, over a tenth of the shortest bond from their places in either grain. The grains are distorted even in their middles, so the bicrystal's two boundaries interact. ", "lattice_constants_A": [3.245, 3.245, 5.154], "energy_J_m2": 0.504, "excess_volume_A3_per_A2": 0.09, "repeat's_area_A2": 61.0, "the_boundary's_plane_is": "a glide plane", "disturbed_atoms_per_nm2": 32.8, "net_bonds_missing_per_nm2": -1.6, "shortest_distances_A": {"bicrystal": {"Zr–Zr": 2.73}, "bulk": {"Zr–Zr": 3.19}}}, "its_electrons": {"method": "r²SCAN", "percent_reflected_at_0.15_eV_below_the_Fermi_level_at_it_and_0.15_eV_above": [57, 60, 63]}, "structure": {"repeat_in_the_plane_A": [[6.0905, 0.0, 0.0], [-0.039, 10.0138, 0.0]], "lower_crystal": {"fills_the_heights_below_A": 0.429, "vectors_A": [[6.0905, 0.0, 0.0], [-0.039, 10.0138, 0.0], [1.729, 2.6357, 0.7707]], "atoms_A": [["Zr", 3.026, 5.138, 6.145], ["Zr", 4.342, 2.24, 6.273]]}, "atoms_between_A": [["Zr", 3.019, 6.727, 0.743], ["Zr", 4.333, 3.822, 0.87], ["Zr", 4.75, 9.351, 1.521], ["Zr", -0.029, 6.445, 1.646], ["Zr", 0.426, 1.981, 2.28], ["Zr", 1.698, 9.098, 2.428], ["Zr", 2.167, 4.611, 3.06], ["Zr", 3.472, 1.704, 3.197], ["Zr", 3.882, 7.25, 3.818], ["Zr", 5.217, 4.339, 3.976], ["Zr", 5.618, 9.895, 4.61], ["Zr", 0.831, 6.989, 4.724], ["Zr", 1.3, 2.479, 5.374], ["Zr", 2.576, 9.598, 5.531], ["Zr", 3.009, 5.167, 6.104], ["Zr", 4.337, 2.259, 6.295], ["Zr", 4.774, 7.753, 6.923], ["Zr", -0.009, 4.819, 7.045], ["Zr", 0.397, 0.41, 7.682], ["Zr", 1.714, 7.546, 7.851], ["Zr", 2.204, 2.995, 8.485], ["Zr", 3.447, 0.099, 8.579], ["Zr", 3.824, 5.592, 9.085], ["Zr", 5.341, 2.738, 9.454], ["Zr", 5.561, 8.365, 9.946], ["Zr", 0.733, 5.47, 10.034], ["Zr", 1.395, 0.682, 10.891], ["Zr", 2.675, 7.592, 11.027], ["Zr", 2.952, 3.807, 11.292], ["Zr", 4.409, 0.736, 11.659], ["Zr", 0.144, 2.89, 12.523], ["Zr", 4.974, 5.784, 12.689], ["Zr", 0.294, 8.567, 12.776], ["Zr", 3.34, 8.567, 13.601], ["Zr", 1.929, 5.784, 13.688], ["Zr", 3.189, 2.89, 13.854], ["Zr", 1.364, 0.736, 14.719], ["Zr", 5.997, 3.807, 15.085], ["Zr", 5.72, 7.592, 15.35], ["Zr", 4.44, 0.682, 15.486], ["Zr", 3.779, 5.47, 16.343], ["Zr", 2.516, 8.365, 16.431], ["Zr", 2.296, 2.738, 16.923], ["Zr", 0.779, 5.592, 17.292], ["Zr", 0.402, 0.099, 17.798], ["Zr", 5.249, 2.995, 17.892], ["Zr", 4.76, 7.546, 18.526], ["Zr", 3.443, 0.41, 18.695], ["Zr", 3.036, 4.819, 19.332], ["Zr", 1.729, 7.753, 19.455], ["Zr", 1.292, 2.259, 20.082], ["Zr", -0.036, 5.167, 20.273], ["Zr", 5.621, 9.598, 20.846], ["Zr", 4.346, 2.479, 21.003], ["Zr", 3.876, 6.989, 21.653], ["Zr", 2.573, 9.895, 21.767], ["Zr", 2.171, 4.339, 22.401], ["Zr", 0.837, 7.25, 22.559], ["Zr", 0.427, 1.704, 23.18], ["Zr", 5.212, 4.611, 23.317], ["Zr", 4.744, 9.098, 23.949], ["Zr", 3.471, 1.981, 24.097], ["Zr", 3.016, 6.445, 24.731], ["Zr", 1.704, 9.351, 24.856], ["Zr", 1.288, 3.822, 25.507], ["Zr", -0.026, 6.727, 25.635]], "upper_crystal": {"fills_the_heights_above_A": 25.948, "vectors_A": [[-6.0905, 0.0, 0.0], [0.039, -10.0138, 0.0], [-1.729, -2.6357, 0.7707]], "atoms_A": [["Zr", 3.026, 4.875, 19.333], ["Zr", 1.71, 7.774, 19.462]]}}, "notes_on_the_results": {"doubts": ["Few or none of the search's random starts led straight to this form, so a lower one may well exist.", "The bicrystal in which it was searched was distorted even in its grains' middles, so thicker grains may have another form."]}, "run_times": ["r²SCAN relaxation between two leads, in our DFT code (102 atoms): 310 s on 32 vCPUs (AMD EPYC 9755).", "r²SCAN transmission in our DFT code (142 atoms): 163 s on one H100.", "PBEsol transmission in our DFT code (142 atoms): 160 s on one H100.", "LAK transmission in our DFT code (142 atoms): 291 s on one H100."]}